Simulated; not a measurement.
{"formula": "Bi3In5S12", "space_group": "C2/m", "property": "spin–orbit splittings at the band edges", "method": {"name": "r²SCAN with spin–orbit coupling", "program": "dft", "known_error": "In our tests on 11 semiconductors with no atom heavier than tellurium, r²SCAN's split-off energies were typically 5% under the measured ones (in Carrier and Wei, arXiv:cond-mat/0403409), while its gaps are usually too narrow, and its spin splittings have had only one test against measurement (Sakano et al., arXiv:1205.3005)."}, "notes": ["The bands, and so the gap, were made self-consistent with spin–orbit coupling, with no atom moved.", "The crystal has an inversion, which with time reversal keeps every level twofold, so no band's spins are split.", "Coordinates of k are in the reciprocal axes of the conventional cell.", "The remaining notes are on the crystal's structure and ground state.", "With spin–orbit coupling a gap in r²SCAN is usually too narrow, so it needn't be nearer the real one than the gap without."], "caution": "The crystal's structure or ground state is in some doubt; see the notes after the results.", "structure": {"cell": {"a": 33.419, "b": 3.892, "c": 14.47, "beta": 90.38}, "sites": [["Bi", "4i", 0.1345, 0, 0.4852], ["Bi", "4i", 0.3228, 0, 0.7699], ["Bi", "4i", 0.447, 0, 0.2904], ["In", "2a", 0, 0, 0], ["In", "2c", 0, 0, 0.5], ["In", "4i", 0.0698, 0, 0.2199], ["In", "4i", 0.2179, 0, 0.916], ["In", "4i", 0.3265, 0, 0.28], ["In", "4i", 0.4021, 0, 0.0059], ["S", "4i", 0.0057, 0, 0.3187], ["S", "4i", 0.0621, 0, 0.9015], ["S", "4i", 0.1144, 0, 0.6816], ["S", "4i", 0.1251, 0, 0.1029], ["S", "4i", 0.1931, 0, 0.3481], ["S", "4i", 0.2216, 0, 0.7372], ["S", "4i", 0.2277, 0, 0.0902], ["S", "4i", 0.3184, 0, 0.4591], ["S", "4i", 0.3376, 0, 0.1015], ["S", "4i", 0.397, 0, 0.6897], ["S", "4i", 0.4473, 0, 0.473], ["S", "4i", 0.4661, 0, 0.8946]], "relaxed_in": "r²SCAN", "starting_structure": "a calculated one from the Materials Project"}, "values": {"r²SCAN_gap_without_the_coupling_eV": 1.65, "r²SCAN_gap_with_the_coupling_eV": 1.52, "valence_top_at": "near k = (1, 0.1, 0)", "conduction_bottom_at": "near k = (0.05, 0, −0.46)", "valence_spin_splitting_meV": 0, "valence_spin_splitting_coefficient_α_eV_Å": 0, "conduction_spin_splitting_meV": 0, "conduction_spin_splitting_coefficient_α_eV_Å": 0}, "ground_state": {"method": "r²SCAN", "program": "dft", "energy_above_hull_meV_per_atom": 10, "magnetic_order": "none"}, "notes_on_the_results": {"notes": ["Without the coupling, neither edge is a threefold level that lies clear of the other bands, so no split-off energy is given.", "The remaining notes are on the crystal's structure and ground state.", "The ground state's band edges weren't searched for again with spin–orbit coupling, so its gap with that may be too wide.", "Spin–orbit coupling narrows the gap in r²SCAN little, if at all. In our tests on such compounds of Pb, Bi or Po, that gap was typically 20 to 30% narrower than HSE06's, which may itself be too wide."]}, "run_times": {"this_property": ["r²SCAN+SOC single point with band energies (40 atoms, 20 k-points, with a search for the band edges): 4.5 h on 16 vCPUs (AMD EPYC)."]}}